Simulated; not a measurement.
{"formula": "La4Fe3C5", "space_group": "C2/m", "property": "altermagnetism and spin splitting", "method": {"name": "r²SCAN", "program": "dft", "known_error": "Its classing of a given order agreed with a second analysis for all 137 antiferromagnets in our tests, so it is as sure as the calculated order and structure."}, "notes": ["The remaining notes are on the crystal's structure and ground state.", "r²SCAN puts the magnetic metals Cr, Fe and Co too low in energy beside many of their compounds, so one that has been made can seem unstable, most of all where that element is among its competing phases.", "r²SCAN can give a metal moments that are too large, or that the real one lacks, and can choose the wrong order."], "values": {"is_altermagnet": false, "largest_spin_moment_within_a_sphere_μB": 2.44}, "structure": {"cell": {"a": 11.869, "b": 3.882, "c": 9.77, "beta": 110.82}, "sites": [["La", "4i", 0.1047, 0, 0.4067], ["La", "4i", 0.2576, 0, 0.8363], ["Fe", "2a", 0, 0, 0], ["Fe", "4i", 0.4563, 0, 0.1666], ["C", "2b", 0, 0.5, 0], ["C", "4i", 0.3101, 0, 0.3809], ["C", "4i", 0.3942, 0, 0.3177]], "relaxed_in": "r²SCAN", "starting_structure": "a calculated one from the Alexandria database"}, "ground_state": {"method": "r²SCAN", "program": "dft", "energy_above_hull_meV_per_atom": 67, "magnetic_order": "antiferromagnetic"}, "notes_on_the_results": {"notes": ["In the calculated order, spins are parallel out to 3.88 Å, and opposed in all of the Fe1–Fe2 pairs at 5.07 Å and in all of the Fe2–Fe2 pairs at 5.20 Å. An element's sites are numbered as they come in the structure. The real crystal's pattern can be another.", "It isn't an altermagnet, since a translation takes one spin's atoms to the other's, which makes the two spins' bands the same at every k-point. None of the orders that were searched is one."]}}